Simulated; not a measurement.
{"material": "amorphous Ti₀.₈Si₀.₂O₂ on GaN", "family": "amorphous insulators on GaN and silicon carbide", "design": {"channel": "GaN", "host": "Ti", "guest": "Si", "share": 0.2, "nitrogen": 0}, "what": "one cell of amorphous Ti₀.₈Si₀.₂O₂", "formula": "Ti28O70Si7", "method": "Quenched from the melt with the learned potential PET-MAD, which also gave the vibrations, and relaxed with its cell in r²SCAN (our DFT code). The gap with vibrations is from one snapshot, so its difference from the gap at rest is noisy. A gap is at Γ. It passes over one filled level for every 20 anions, and up to as many empty ones that are spread over fewer than ten atoms. The number of empty levels that are passed over is 2 in r²SCAN, 1 in HSE06, and in dielectric-dependent PBE0 1 at rest and 2 in the snapshot. So those four gaps may not all end on the same level. With 1 empty level passed over in each, and the same filled ones, the gaps would be 3.63, 4.87, 6.08 and 5.88 eV. Our DFT code is version 0.2.0, and VASP is version 6.6.1, in our patched build r10. PET-MAD gives forces in two ways, as the gradient of its energy and by a quicker direct prediction, which needn't agree with it. This cell was quenched with the gradient, and the glasses in the method's own check against measurements with the direct forces. The optical permittivity is from r²SCAN in VASP.", "check_against_measurements": {"summary": "Barriers for holes were compared with 18 photoemission values from three groups, mostly of simple oxides on GaN. A change of insulator within one group's values was 0.63 eV off, against 1.03 eV for predicting no change, but among the metal oxides alone it was hardly better than predicting no change. Barriers for electrons failed the same check (1.6 eV off, no better than no change), and oxynitrides, the interface's own dipole and the other properties are unchecked.", "properties": {"barrier for holes": {"bar": "missed, with an error in a change of 0.63 eV, where 0.5 was allowed and predicting no change gives 1.03", "least_change_taken_as_resolved": "0.65 eV"}}, "failed": {"barrier for electrons": "an error in a change of 1.63 eV, against a bar of 0.50 and 1.60 for predicting no change"}}, "known_limit": "Against 12 measured cases on GaN and SiC, ten of this method's conduction edges were within about 0.8 eV, as often high as low. MgO's was about 3 eV too low, and that of an oxide of Al and Ti 1.5 eV too high. So a change in the barrier for electrons between insulators was no better than predicting none.", "caveats": ["By our own rule, a cell is partly crystallised if its cations' strongest Bragg peak is over half a perfect crystal's. Glassy ones have 0.15 to 0.4 of it, and some lie between.", "The hybrid's gaps of these glasses can miss those of real films by about 2 eV either way. Silica's is 9.9 eV against a measured 8.9 (Afanas'ev and Stesmans, 2000), and MgO's barriers on GaN are 2.3 eV for holes and 0.1 for electrons, against a measured 1.2 and 2.8 (Supardan and colleagues, 2019)."], "quench_ps": 14.4, "partly_crystallised": false, "density_g_cm3": 2.592, "optical_permittivity_zz": 3.399, "gap_ev": {"r2scan": 3.646, "hse06": 4.871, "dielectric_dependent_pbe0": 6.077, "dielectric_dependent_pbe0_with_vibrations": 5.945}, "cations": {"Si": {"anions_around": 4.0, "median_bond_angstrom": 1.62}, "Ti": {"anions_around": 4.536, "median_bond_angstrom": 1.831}}, "largest_force_left_ev_angstrom": 0.035, "structure_from_learned_potential": {"lattice_angstrom": [[11.965, 0.0, 0.0], [0.0, 11.965, 0.0], [0.0, 0.0, 11.965]], "sites_fractional": [["Ti", 0.6584, 0.9627, 0.0524], ["O", 0.5814, 0.5952, 0.9344], ["Ti", 0.925, 0.6058, 0.1001], ["Ti", 0.7287, 0.6096, 0.8928], ["Si", 0.317, 0.4766, 0.1116], ["O", 0.215, 0.5454, 0.6128], ["O", 0.7841, 0.4051, 0.3207], ["Ti", 0.2091, 0.2964, 0.4113], ["Ti", 0.7093, 0.256, 0.5641], ["O", 0.7777, 0.9042, 0.1075], ["Ti", 0.4852, 0.2678, 0.1759], ["O", 0.8166, 0.6766, 0.414], ["O", 0.8179, 0.9355, 0.5223], ["O", 0.6243, 0.7992, 0.2952], ["O", 0.6245, 0.0051, 0.3818], ["O", 0.3767, 0.3698, 0.167], ["O", 0.781, 0.7519, 0.8816], ["Ti", 0.3914, 0.4027, 0.837], ["O", 0.0612, 0.2362, 0.9623], ["O", 0.2683, 0.3324, 0.8814], ["O", 0.5583, 0.2533, 0.6191], ["Ti", 0.9525, 0.3429, 0.9601], ["O", 0.6953, 0.1045, 0.6063], ["Si", 0.6909, 0.8395, 0.8293], ["Si", 0.0822, 0.8126, 0.0293], ["O", 0.4505, 0.5162, 0.5274], ["Ti", 0.9524, 0.6821, 0.3477], ["O", 0.0199, 0.6898, 0.0226], ["O", 0.0992, 0.8543, 0.9022], ["O", 0.3938, 0.7146, 0.6362], ["O", 0.6122, 0.7556, 0.7553], ["O", 0.1844, 0.4057, 0.314], ["O", 0.0094, 0.5638, 0.2413], ["O", 0.7503, 0.9393, 0.7619], ["Si", 0.8608, 0.4451, 0.7179], ["O", 0.4344, 0.1757, 0.0407], ["O", 0.2276, 0.8962, 0.6929], ["Ti", 0.5413, 0.089, 0.6589], ["Si", 0.6504, 0.4252, 0.3471], ["O", 0.403, 0.9728, 0.3784], ["O", 0.6215, 0.5552, 0.3428], ["O", 0.5235, 0.1052, 0.805], ["Ti", 0.9, 0.8794, 0.207], ["Ti", 0.0769, 0.4304, 0.2057], ["O", 0.625, 0.3711, 0.4723], ["Ti", 0.3365, 0.7401, 0.1241], ["O", 0.3869, 0.396, 0.6824], ["O", 0.9344, 0.4016, 0.8241], ["Ti", 0.0504, 0.1922, 0.6069], ["O", 0.8692, 0.7141, 0.1938], ["O", 0.4558, 0.1742, 0.2906], ["O", 0.9861, 0.8234, 0.3278], ["O", 0.046, 0.6388, 0.4636], ["Ti", 0.8504, 0.2726, 0.2978], ["Ti", 0.6686, 0.6922, 0.3896], ["O", 0.0839, 0.2921, 0.4979], ["O", 0.6012, 0.7341, 0.517], ["O", 0.6816, 0.1098, 0.9938], ["O", 0.7936, 0.344, 0.6518], ["O", 0.9127, 0.1347, 0.6228], ["Ti", 0.3605, 0.5673, 0.6405], ["O", 0.3327, 0.595, 0.1737], ["O", 0.2499, 0.1004, 0.8042], ["O", 0.6133, 0.889, 0.9289], ["Ti", 0.5351, 0.191, 0.9391], ["Ti", 0.8475, 0.9945, 0.6548], ["O", 0.9899, 0.3067, 0.2585], ["O", 0.387, 0.4958, 0.9899], ["O", 0.0656, 0.7079, 0.7001], ["O", 0.7818, 0.2026, 0.1816], ["O", 0.5538, 0.9848, 0.1573], ["Ti", 0.1709, 0.2216, 0.8564], ["O", 0.4128, 0.8202, 0.2179], ["Ti", 0.2719, 0.0374, 0.6681], ["Si", 0.7298, 0.222, 0.0598], ["O", 0.5222, 0.9381, 0.6394], ["Ti", 0.5218, 0.9145, 0.2868], ["O", 0.8505, 0.9994, 0.2973], ["Ti", 0.5271, 0.7884, 0.6337], ["O", 0.5113, 0.3248, 0.8654], ["O", 0.7677, 0.5294, 0.7687], ["O", 0.0955, 0.2592, 0.7341], ["Ti", 0.4674, 0.3665, 0.5479], ["O", 0.95, 0.5006, 0.6337], ["O", 0.4017, 0.719, 0.9838], ["Ti", 0.0681, 0.5933, 0.6019], ["O", 0.1997, 0.7961, 0.0932], ["O", 0.1866, 0.4485, 0.0957], ["O", 0.3587, 0.2995, 0.4673], ["O", 0.3939, 0.0984, 0.5799], ["O", 0.8055, 0.5648, 0.011], ["O", 0.6107, 0.2858, 0.0605], ["O", 0.1564, 0.0856, 0.5871], ["Si", 0.4487, 0.6076, 0.9291], ["O", 0.2345, 0.1557, 0.3627], ["O", 0.9783, 0.9312, 0.7033], ["Ti", 0.376, 0.1139, 0.4057], ["O", 0.8187, 0.2777, 0.9783], ["O", 0.9729, 0.4426, 0.0731], ["O", 0.4055, 0.5668, 0.8041], ["Ti", 0.7633, 0.0332, 0.4144], ["O", 0.5798, 0.3549, 0.2597], ["O", 0.7898, 0.1994, 0.4277], ["Ti", 0.0929, 0.8472, 0.7506], ["O", 0.0072, 0.8993, 0.1024]]}, "structure_after_r2scan": {"lattice_angstrom": [[11.848, -0.06, 0.265], [-0.06, 12.21, -0.226], [0.265, -0.226, 11.776]], "sites_fractional": [["Ti", 0.6592, 0.9617, 0.0544], ["O", 0.5794, 0.5953, 0.9191], ["Ti", 0.9241, 0.607, 0.0975], ["Ti", 0.7305, 0.609, 0.8843], ["Si", 0.3139, 0.4721, 0.125], ["O", 0.2174, 0.5342, 0.5963], ["O", 0.7803, 0.402, 0.3166], ["Ti", 0.2074, 0.3053, 0.4012], ["Ti", 0.7032, 0.26, 0.5573], ["O", 0.7821, 0.9078, 0.1013], ["Ti", 0.4858, 0.2794, 0.1804], ["O", 0.8089, 0.7064, 0.4242], ["O", 0.8326, 0.9439, 0.5254], ["O", 0.6319, 0.7883, 0.2789], ["O", 0.6325, 0.9867, 0.3891], ["O", 0.3608, 0.3641, 0.1807], ["O", 0.7677, 0.7476, 0.8473], ["Ti", 0.3912, 0.397, 0.8475], ["O", 0.0606, 0.2312, 0.9516], ["O", 0.279, 0.3132, 0.9001], ["O", 0.5579, 0.2647, 0.633], ["Ti", 0.9556, 0.3392, 0.9523], ["O", 0.6809, 0.1084, 0.5881], ["Si", 0.6843, 0.8462, 0.8166], ["Si", 0.0946, 0.8029, 0.0318], ["O", 0.4619, 0.5122, 0.5478], ["Ti", 0.9466, 0.6931, 0.3497], ["O", 0.0278, 0.6841, 0.0193], ["O", 0.1299, 0.8391, 0.9043], ["O", 0.3789, 0.7075, 0.6509], ["O", 0.5944, 0.7923, 0.73], ["O", 0.1642, 0.4182, 0.3188], ["O", 0.9945, 0.5653, 0.242], ["O", 0.753, 0.9488, 0.7639], ["Si", 0.868, 0.436, 0.7098], ["O", 0.434, 0.1819, 0.0463], ["O", 0.2308, 0.8868, 0.6741], ["Ti", 0.5329, 0.1039, 0.6517], ["Si", 0.6477, 0.4324, 0.35], ["O", 0.4049, 0.9885, 0.3765], ["O", 0.6312, 0.5609, 0.3707], ["O", 0.5253, 0.1126, 0.8024], ["Ti", 0.901, 0.8785, 0.2036], ["Ti", 0.0665, 0.4343, 0.2048], ["O", 0.6181, 0.3623, 0.4665], ["Ti", 0.3338, 0.7296, 0.1489], ["O", 0.3733, 0.3912, 0.6918], ["O", 0.9387, 0.3902, 0.8129], ["Ti", 0.0723, 0.1796, 0.6061], ["O", 0.8675, 0.719, 0.1933], ["O", 0.48, 0.1875, 0.2964], ["O", 0.991, 0.8266, 0.322], ["O", 0.0431, 0.6473, 0.46], ["Ti", 0.8469, 0.271, 0.2942], ["Ti", 0.6599, 0.7072, 0.3944], ["O", 0.0848, 0.2767, 0.4937], ["O", 0.5583, 0.7777, 0.496], ["O", 0.6761, 0.107, 0.9958], ["O", 0.8003, 0.337, 0.6413], ["O", 0.9333, 0.1236, 0.6465], ["Ti", 0.3544, 0.5611, 0.6522], ["O", 0.3277, 0.5876, 0.1943], ["O", 0.257, 0.0848, 0.7967], ["O", 0.6125, 0.8855, 0.931], ["Ti", 0.536, 0.1953, 0.9398], ["Ti", 0.8715, 0.9857, 0.6644], ["O", 0.9858, 0.3046, 0.2443], ["O", 0.3952, 0.4897, 0.0049], ["O", 0.0767, 0.6938, 0.7034], ["O", 0.7718, 0.1968, 0.1836], ["O", 0.55, 0.9725, 0.1655], ["Ti", 0.1814, 0.2099, 0.8523], ["O", 0.4092, 0.8066, 0.2479], ["Ti", 0.2896, 0.023, 0.6577], ["Si", 0.7292, 0.2173, 0.0594], ["O", 0.4511, 0.9585, 0.648], ["Ti", 0.5243, 0.9051, 0.2967], ["O", 0.8558, 0.9989, 0.2978], ["Ti", 0.4877, 0.8108, 0.6297], ["O", 0.5163, 0.3279, 0.8687], ["O", 0.773, 0.5194, 0.7638], ["O", 0.1267, 0.2582, 0.726], ["Ti", 0.4609, 0.3643, 0.5563], ["O", 0.9571, 0.4933, 0.623], ["O", 0.4043, 0.7102, 0.0055], ["Ti", 0.0728, 0.5894, 0.5908], ["O", 0.2001, 0.7861, 0.1113], ["O", 0.1838, 0.4512, 0.0959], ["O", 0.3507, 0.3174, 0.4641], ["O", 0.3996, 0.1302, 0.5675], ["O", 0.8043, 0.5777, 0.0065], ["O", 0.6145, 0.2888, 0.0616], ["O", 0.1767, 0.0758, 0.5721], ["Si", 0.4453, 0.6019, 0.9386], ["O", 0.244, 0.1718, 0.3423], ["O", 0.9897, 0.9112, 0.7128], ["Ti", 0.3783, 0.1281, 0.4001], ["O", 0.8234, 0.2687, 0.9769], ["O", 0.9686, 0.4454, 0.0641], ["O", 0.3887, 0.5615, 0.8185], ["Ti", 0.7678, 0.0322, 0.4225], ["O", 0.5691, 0.3864, 0.2531], ["O", 0.7943, 0.1981, 0.4262], ["Ti", 0.1083, 0.8319, 0.7515], ["O", 0.0125, 0.894, 0.0957]]}, "run_times": ["r²SCAN and HSE06 on the channel's crystal in our DFT code (4 atoms): 11 s on 16 vCPUs (Intel Xeon).", "melt and quench of the insulator on the channel with PET-MAD, 10 runs (282 atoms): 708 to 1,618 s each on 16 vCPUs (AMD EPYC, Intel Xeon).", "r²SCAN relaxation of the stack in our DFT code, 10 runs (372 atoms): 332 to 1,210 s each on 16 vCPUs (AMD EPYC, Intel Xeon).", "melt, quench and vibrations of the glass with PET-MAD, on its energy's gradient, 6 runs (105 atoms): 3,309 to 5,382 s each on 4 vCPUs (AMD EPYC, Intel Xeon).", "r²SCAN relaxation of the glass in our DFT code, 6 runs (105 atoms): 160 to 700 s each on 16 vCPUs (AMD EPYC).", "levels of the glass in our DFT code, once with HSE06 and twice with dielectric-dependent PBE0, 6 runs (105 atoms): 289 to 649 s each on 16 vCPUs (AMD EPYC, Intel Xeon)."]}